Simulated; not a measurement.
{"property": "formation energy and charge levels of a defect in a 2D semiconductor or insulator", "host": "monolayer h-BN (honeycomb)", "formula": "BN", "defect": "C on a site of B beside S on a site of N", "symbol": "C_B–S_N", "series": ["Atoms on a site of B, beside S on a site of N, in monolayer h-BN, with what is put in changing", "Monolayers with C on the site of a cation beside S on the site of an anion, with the host changing"], "method": "Plane-wave PAW DFT in our DFT code, on a free-standing monolayer that repeats only in its plane, with no symmetry and no vibrations. r²SCAN+rVV10 made 81 rough relaxations in a cell of 50 sites at one k-point, from different sites, remade bonds, random moves and net spins, and from the lowest neutral shapes among 120 relaxations in a learned potential. The search had no starts from the learned potential PET-MAD. In 3,051 other cases its starts gave a neutral form over 0.1 eV (4% of a typical gap) below the other first starts' in 1.0%, and such a form of another defect in 2.4%. That test covered only neutral states. r²SCAN+rVV10 relaxed the lowest few at each charge in the main cell of 162 sites at Γ, and HSE06, which has no dispersion here, relaxed the lowest few of those, and each charge's shape at the next. r²SCAN+rVV10 also tried HSE06's lowest. rev-vdW-DF2 relaxed only r²SCAN+rVV10's lowest, or failing that HSE06's. Each of these three functionals has its own lattice, which is held. Forces were brought under 0.025 eV/Å. The charges from −2 to +2 were tried. The screened hybrid is a single point on HSE06's structure. It is r²SCAN with a share of exact exchange that follows the sheet's calculated screening, from 18% at short range to 100% at long range. Spin–orbit coupling is only in the values that name it, which are single points with any moment along the normal. Each listed charge's lowest state in the main cell was tested by our DFT code's search for lower electronic states. A charged cell is corrected to a lone defect by our own form of the dielectric-slab correction (after Komsa and others, Phys. Rev. X 4, 031044), with r²SCAN+rVV10's static polarisabilities and the far atoms' potentials.", "lab_check_and_known_error": "This kind missed its lab check for levels, sites and ionisation energies, and passed it for the type of doping. The levels were measured by tunnelling in Mo and W dichalcogenides on substrates, while these sheets are free, and are themselves uncertain by 0.1 to 0.35 eV. With spin–orbit shifts added, HSE06's one-electron levels missed 21 measured depths by 0.30 eV on average (14% of the gap, against a mark of 10%), mostly by being shallower, and ordered 87% of clearly different pairs rightly. Its charge transition levels missed 12 by 0.29 eV (15%), the screened hybrid's by 0.27 (14%), and both ordered only 55% rightly. HSE06 had the measured type of doping in 24 of 26 cases, and the site, shape or spin in 10 of 14, some of them measured on thicker crystals, and two hosts' ionisation energies missed by 3% on average. Before doubtful measurements were set aside those were 25 of 29, 10 of 15 and, for three hosts, 6%. No formation energy was checked against a measurement. In r²SCAN+rVV10, and mostly in Mo and W dichalcogenides, a cell about twice as large moved formation energies and levels by 0.02 eV on average (under 1% of the mean energy or gap), though a shallow carrier's can move by 0.2. In that functional VASP repeated 49 formation energies to 0.02 eV on average (0.7% of their mean size), and 99 levels to under 0.01 eV (0.3% of the gap). In 59 cases from across this kind, a search with three times the starts found an HSE06 state that was over 0.1 eV lower (4% of a typical gap) at 10 of 195 charges, by up to 0.85 eV, though at none in a Mo or W dichalcogenide.", "definitions": "A defect counts as named while its guests stay near their sites and no other atom leaves its own by most of a bond. Other defects of the same atoms, such as swaps, weren't searched in full. Charge transition levels are thermodynamic, between the lowest shapes and spins found at each charge, and include the weakly screened energy of charging a sheet in vacuum. Of the band gaps, only the screened hybrid's and G₀W₀'s have that energy too, so a level just beyond another method's edge (a negative depth) can be inside a free sheet's gap. The screened hybrid's depths can be a few tenths of an eV too large, as its gap is mostly wider than G₀W₀'s and lacks spin–orbit coupling. A substrate or a dielectric would narrow the gap, and make donors and acceptors shallower. A carrier spreads over the cell if its mean weight on the outer half of the atoms is over 60% of that on all. A charge that is only such a carrier isn't counted, and a method that doesn't hold a charge has no value for its levels. A defect that is positive at mid-gap acts as a donor, and one that is negative as an acceptor, while a neutral one may still be a deep trap. There two charges are given where a level lies within 0.1 eV, and a neutral defect's spread carrier counts as given up. The screening length is 2π times the in-plane polarisability. One-electron levels are Kohn–Sham eigenvalues above that method's valence band, aligned by the far atoms with no charge correction. They're among the ten bands on either side of the last filled one, less those that spread over the cell. Without spin or spin–orbit coupling each holds two electrons. HSE06's solid reservoirs have r²SCAN+rVV10's cells, which are scaled to its own minimum unless they hold layers, chains or molecules. In a limit that is rich in one of the host's elements, the monolayer sets the other's, and no further compound is considered. A method in which the monolayer is unstable against its elements has no such limits. Heights count from the bent sheet, and nearest atoms are in Å from the defect's middle, with z along the normal. Moments are Hirshfeld's. A small v is a vacancy.", "notes": ["The bottom of this sheet's conduction band is a weakly bound state near the vacuum level, so depths from it are less sure.", "C_B–S_N(+2) bends or strains the whole cell, so its energy depends on the cell's size.", "C_B–S_N(+1) bends or strains the whole cell, so its energy depends on the cell's size.", "At the charge -2, HSE06 didn't hold a further electron at the defect.", "In HSE06 the charge -1 is stable over less than 0.15 eV, which is within the method's error."], "host_values": {"lattice_constants_Å": {"HSE06": [2.495], "r²SCAN+rVV10": [2.499], "rev-vdW-DF2": [2.509]}, "bonds_in_HSE06_Å": {"B–N": [1.44]}, "band_gap_eV": {"HSE06": 5.67, "screened hybrid": 7.72, "r²SCAN+rVV10": 5.21, "rev-vdW-DF2": 4.36, "r²SCAN+rVV10 with spin–orbit coupling": 5.21, "G₀W₀ from r²SCAN, on HSE06's structure": 7.34}, "valence_band_from_the_vacuum_eV": {"HSE06": -6.57, "screened hybrid": -7.85, "r²SCAN+rVV10": -6.04, "rev-vdW-DF2": -5.97, "r²SCAN+rVV10 with spin–orbit coupling": -6.04}, "static_screening_length_in_r²SCAN+rVV10_Å": 8.6, "formation_energy_eV_per_formula_unit": {"HSE06": -2.67, "r²SCAN+rVV10": -2.69, "rev-vdW-DF2": -2.55}}, "formation_energy_when_neutral_eV": {"from graphite, α-S, α-B and N₂ gas": {"HSE06": 7.61, "r²SCAN+rVV10": 7.71, "rev-vdW-DF2": 7.43}, "on the two limits": "They are lower bounds, since a guest's own compounds with the host's elements may form first, which can raise them by several eV.", "B-rich, with C from graphite and S from α-S": {"HSE06": 4.94, "r²SCAN+rVV10": 5.02, "rev-vdW-DF2": 4.88}, "N-rich, with C from graphite and S from α-S": {"HSE06": 4.94, "r²SCAN+rVV10": 5.02, "rev-vdW-DF2": 4.88}}, "energy_to_part_it_into_its_two_neutral_defects_eV": {"HSE06": 1.76, "r²SCAN+rVV10": 1.75, "rev-vdW-DF2": 1.67}, "charge_with_the_Fermi_level_at_mid_gap": {"HSE06": "0", "screened hybrid": "0", "r²SCAN+rVV10": "0", "rev-vdW-DF2": "0"}, "charges_stable_within_the_gap": {"HSE06": [1, 0, -1], "screened hybrid": [2, 1, 0, -1]}, "charge_transition_levels": [{"transition": "(+2/+1)", "from_the_vacuum_eV": {"HSE06": -6.87, "screened hybrid": -7.05, "r²SCAN+rVV10": -6.83, "rev-vdW-DF2": -6.84, "r²SCAN+rVV10 with spin–orbit coupling": -6.83}, "above_the_valence_band_eV": {"HSE06": -0.3, "screened hybrid": 0.79, "r²SCAN+rVV10": -0.79, "rev-vdW-DF2": -0.87, "r²SCAN+rVV10 with spin–orbit coupling": -0.79}, "below_the_conduction_band_eV": {"HSE06": 5.97, "screened hybrid": 6.93, "r²SCAN+rVV10": 6.0, "rev-vdW-DF2": 5.23, "r²SCAN+rVV10 with spin–orbit coupling": 6.0}}, {"transition": "(+1/0)", "from_the_vacuum_eV": {"HSE06": -4.48, "screened hybrid": -4.49, "r²SCAN+rVV10": -4.5, "rev-vdW-DF2": -4.74, "r²SCAN+rVV10 with spin–orbit coupling": -4.5}, "above_the_valence_band_eV": {"HSE06": 2.09, "screened hybrid": 3.35, "r²SCAN+rVV10": 1.54, "rev-vdW-DF2": 1.24, "r²SCAN+rVV10 with spin–orbit coupling": 1.54}, "below_the_conduction_band_eV": {"HSE06": 3.58, "screened hybrid": 4.37, "r²SCAN+rVV10": 3.67, "rev-vdW-DF2": 3.13, "r²SCAN+rVV10 with spin–orbit coupling": 3.66}}, {"transition": "(0/-1)", "caution": "Some of these results are doubtful; see the notes after them.", "from_the_vacuum_eV": {"HSE06": -0.98, "screened hybrid": -1.06, "r²SCAN+rVV10": -1.13, "rev-vdW-DF2": -1.35, "r²SCAN+rVV10 with spin–orbit coupling": -1.13}, "above_the_valence_band_eV": {"HSE06": 5.58, "screened hybrid": 6.79, "r²SCAN+rVV10": 4.91, "rev-vdW-DF2": 4.62, "r²SCAN+rVV10 with spin–orbit coupling": 4.91}, "below_the_conduction_band_eV": {"HSE06": 0.08, "screened hybrid": 0.93, "r²SCAN+rVV10": 0.29, "rev-vdW-DF2": -0.26, "r²SCAN+rVV10 with spin–orbit coupling": 0.29}, "notes_on_the_results": {"caution": ["In rev-vdW-DF2 electrons reach far into the cell's vacuum, so that state may not be bound."]}}], "agreement_of_the_methods": "HSE06, r²SCAN+rVV10 and rev-vdW-DF2 agree on the sign of the formation energy from the elements, and span 0.28 eV, or 4% of the largest. HSE06, screened hybrid, r²SCAN+rVV10 and rev-vdW-DF2 agree on its charge at mid-gap. From the vacuum, the 4 functionals' (+2/+1) levels span 0.22 eV, or 4% of HSE06's gap. From the vacuum, the 4 functionals' (+1/0) levels span 0.26 eV, or 5% of HSE06's gap. From the vacuum, the 4 functionals' (0/-1) levels span 0.37 eV, or 7% of HSE06's gap.", "states": [{"charge": 2, "method": "HSE06", "net_spin_μB": 0, "structure": "One C lies 0.27 Å along the normal and 0.20 Å sideways from a site of B, with 2 N at 1.33 Å and 1 S at 1.77 Å. One S lies 1.00 Å along the normal and 0.08 Å sideways from a site of N, with 1 C at 1.77 Å and 2 B at 1.88 Å. The two sites are 1.44 Å apart. The sheet bends by 0.6 Å across the cell. The C and the S are 1.78 Å apart.", "Bader_charges_e": ["C +1.10", "S -0.56"], "one_electron_levels_in_the_gap_eV": {"HSE06": ["2.00: empty, 37% on C, 33% on N, 20% on B, 9% on S", "3.20: empty, 45% on B, 25% on S, 17% on N, 12% on C", "4.27: empty, 64% on B, 21% on N, 14% on S", "4.57: empty, 43% on B, 25% on S, 21% on N, 10% on C", "4.73: empty, 61% on B, 24% on N, 13% on S", "5.06: empty, 46% on B, 38% on N, 9% on S, 7% on C", "5.26: empty, 69% on B, 26% on N, 5% on S", "5.41: empty, 61% on B, 32% on N, 5% on S", "5.65: empty, 71% on B, 26% on N"], "r²SCAN+rVV10 with spin–orbit coupling": ["1.19 (×2): empty", "2.40 (×2): empty", "3.52 (×2): empty", "3.79 (×2): empty", "3.98 (×2): empty", "4.52 (×4): empty", "4.69 (×2): empty", "4.90 (×2): empty", "4.95 (×2): empty"]}, "charge_correction_eV": 3.57, "nearest_atoms": ["C 0.00 -1.07 -0.65", "S 0.00 0.50 -1.48", "N -1.19 -1.62 -0.44", "N 1.19 -1.62 -0.45", "B -1.43 1.39 -0.65", "B 1.43 1.39 -0.66", "B 1.24 -3.10 -0.21", "B -1.24 -3.10 -0.21", "B 2.52 -0.86 -0.40", "B -2.52 -0.86 -0.40", "N 2.53 0.58 -0.42", "N -2.53 0.58 -0.41", "N -1.27 2.77 -0.49", "N 1.27 2.77 -0.49", "N 0.00 -3.78 -0.15", "B 0.00 3.49 -0.45"]}, {"charge": 1, "method": "HSE06", "net_spin_μB": 1, "structure": "One C lies 0.06 Å along the normal and 0.09 Å sideways from a site of B, with 2 N at 1.39 Å and 1 S at 1.80 Å. One S lies 1.05 Å along the normal and 0.13 Å sideways from a site of N, with 1 C at 1.80 Å and 2 B at 1.87 Å. The two sites are 1.44 Å apart. The sheet bends by 0.6 Å across the cell. The C and the S are 1.79 Å apart.", "largest_moments_μB": ["C 0.47", "S 0.14", "N 0.10", "N 0.10"], "Bader_charges_e": ["C +0.77", "S -0.72"], "one_electron_levels_in_the_gap_eV": {"HSE06": ["1.23: up, filled, 38% on C, 34% on N, 15% on B, 13% on S", "4.08: up, empty, 53% on B, 19% on S, 17% on N, 10% on C", "5.08: up, empty, 66% on B, 21% on N, 12% on S", "5.31: up, empty, 53% on B, 22% on N, 18% on S, 7% on C", "5.57: up, empty, 46% on B, 42% on N, 7% on S", "5.60: up, empty, 66% on B, 23% on N, 10% on S", "3.65: down, empty, 36% on C, 32% on B, 20% on N, 12% on S", "4.29: down, empty, 44% on B, 22% on S, 17% on C, 17% on N", "5.11: down, empty, 66% on B, 20% on N, 12% on S", "5.44: down, empty, 59% on B, 23% on N, 13% on S, 5% on C", "5.62: down, empty, 47% on B, 43% on N, 6% on S", "5.65: down, empty, 67% on B, 23% on N, 9% on S"], "r²SCAN+rVV10 with spin–orbit coupling": ["1.13: filled", "2.93: empty", "3.25: empty", "3.46: empty", "4.31: empty", "4.35: empty", "4.50: empty", "4.66: empty", "4.83: empty", "4.89: empty", "5.05: empty", "5.11: empty", "5.15 (×2): empty"]}, "charge_correction_eV": 0.89, "nearest_atoms": ["C 0.00 -0.97 -0.40", "S 0.00 0.42 -1.53", "N 1.22 -1.63 -0.32", "N -1.22 -1.63 -0.34", "B 1.40 1.35 -0.71", "B -1.40 1.35 -0.72", "B -1.24 -3.09 -0.23", "B 1.24 -3.08 -0.21", "B -2.49 -0.90 -0.32", "B 2.49 -0.90 -0.29", "N 2.51 0.55 -0.38", "N -2.52 0.55 -0.40", "N 1.27 2.74 -0.57", "N -1.27 2.74 -0.57", "N 0.00 -3.79 -0.19", "B 0.00 3.46 -0.55"]}, {"charge": 0, "method": "HSE06", "net_spin_μB": 0, "structure": "One C lies 0.38 Å along the normal from a site of B, with 2 N at 1.39 Å. One S lies 1.52 Å along the normal and 0.12 Å sideways from a site of N, with 2 B at 1.86 Å. The two sites are 1.44 Å apart. The sheet bends by 0.5 Å across the cell. The C and the S are 2.68 Å apart.", "Bader_charges_e": ["C +0.80", "S -1.21"], "one_electron_levels_in_the_gap_eV": {"HSE06": ["0.04: filled, 55% on N, 25% on S, 11% on B, 8% on C", "1.68: filled, 45% on C, 29% on S, 15% on N, 10% on B", "5.15: empty, 39% on B, 37% on C, 20% on N", "5.64: empty, 61% on B, 26% on N, 8% on S, 5% on C"], "r²SCAN+rVV10 with spin–orbit coupling": ["0.06 (×2): filled", "1.67 (×2): filled", "4.26 (×2): empty", "4.89 (×2): empty"]}, "nearest_atoms": ["C 0.00 -1.00 0.25", "S 0.00 0.56 -1.93", "N 1.17 -1.72 0.08", "N -1.17 -1.72 0.08", "B -1.30 1.20 -0.76", "B 1.30 1.20 -0.76", "B 2.44 -0.98 -0.11", "B -2.44 -0.98 -0.11", "B 1.23 -3.17 0.04", "B -1.23 -3.17 0.04", "N 2.46 0.43 -0.38", "N -2.46 0.43 -0.38", "N -1.25 2.61 -0.43", "N 1.25 2.61 -0.43", "N 0.00 -3.90 0.07", "B 0.00 3.33 -0.40"], "next_states_found": [{"higher_by_eV": {"HSE06": 1.18}, "net_spin_μB": 0, "structure": "One C lies 0.79 Å along the normal and 0.30 Å sideways from a site of B, with 2 N at 1.39 Å and 1 S at 1.65 Å. One S lies 2.22 Å along the normal and 0.66 Å sideways from a site of B, with 1 C at 1.65 Å. A site of N is empty, and around it B–B is 2.00 Å, against 2.50 Å in the perfect sheet. The two sites are 1.44 Å apart. The sheet bends by 0.4 Å across the cell. The C and the S are 1.65 Å apart."}]}, {"charge": -1, "method": "HSE06", "net_spin_μB": 1, "structure": "One C lies 0.50 Å along the normal and 0.09 Å sideways from a site of B, with 2 N at 1.45 Å. One S lies 1.65 Å along the normal and 0.29 Å sideways from a site of N, with 2 B at 1.87 Å. The two sites are 1.44 Å apart. The sheet bends by 0.5 Å across the cell. The C and the S are 2.90 Å apart.", "largest_moments_μB": ["C 0.57", "N 0.06", "N 0.06"], "Bader_charges_e": ["C +0.38", "S -1.26"], "one_electron_levels_in_the_gap_eV": {"HSE06": ["0.21: up, filled, 69% on N, 18% on B, 13% on S", "0.42: up, filled, 84% on N, 14% on B", "1.09: up, filled, 52% on S, 22% on N, 13% on B, 13% on C", "2.24: up, filled, 44% on C, 28% on S, 17% on N, 12% on B", "4.58: up, filled, 49% on C, 22% on B, 22% on N, 6% on S", "0.21: down, filled, 69% on N, 18% on B, 13% on S", "0.44: down, filled, 84% on N, 14% on B", "1.21: down, filled, 59% on S, 20% on N, 13% on B, 8% on C", "2.69: down, filled, 50% on C, 22% on S, 15% on N, 13% on B"], "r²SCAN+rVV10 with spin–orbit coupling": ["0.19 (×2): filled", "0.45 (×2): filled", "1.07: filled", "1.17: filled", "2.20: filled", "2.61: filled", "4.31: filled"]}, "charge_correction_eV": 0.96, "nearest_atoms": ["C 0.00 -1.00 0.37", "S 0.00 0.65 -2.01", "N 1.20 -1.77 0.09", "N -1.20 -1.77 0.09", "B -1.25 1.10 -0.69", "B 1.25 1.10 -0.69", "B 2.43 -1.08 -0.18", "B -2.43 -1.08 -0.17", "B 1.23 -3.20 0.09", "B -1.23 -3.20 0.09", "N -1.24 2.50 -0.27", "N 1.24 2.50 -0.27", "N 2.47 0.35 -0.41", "N -2.47 0.35 -0.41", "N 0.00 -3.96 0.17", "B 0.00 3.22 -0.21"], "next_states_found": [{"higher_by_eV": {"HSE06": 0.18}, "net_spin_μB": 1, "structure": "One C lies 0.64 Å along the normal and 0.19 Å sideways from a site of B, with 2 N at 1.41 Å and 1 S at 1.73 Å. One S lies 1.73 Å along the normal and 0.19 Å sideways from a site of N, with 1 C at 1.73 Å and 2 B at 2.23 and 2.25 Å. The two sites are 1.45 Å apart. Of the host's atoms, these have drawn together: B–B from 2.50 to 1.88 Å. The sheet bends by 0.4 Å across the cell. The C and the S are 1.72 Å apart."}]}], "lowest_neutral_shapes_of_the_search": [{"method": "r²SCAN+rVV10, roughly, in the small cell", "above_the_lowest_eV": 0.0, "net_spin_μB": 0, "structure": "One C lies 0.39 Å along the normal from a site of B, with 2 N at 1.40 Å. One S lies 1.51 Å along the normal and 0.15 Å sideways from a site of N, with 2 B at 1.86 Å. The two sites are 1.44 Å apart. The sheet bends by 0.4 Å across the cell. The C and the S are 2.67 Å apart."}, {"method": "r²SCAN+rVV10, roughly, in the small cell", "above_the_lowest_eV": 1.12, "net_spin_μB": 0, "structure": "One C lies 0.87 Å along the normal and 0.39 Å sideways from a site of B, with 2 N at 1.49 Å and 1 S at 1.84 Å. One S lies 1.12 Å along the normal from a site of N, with 1 C at 1.84 Å and 2 B at 1.85 Å. The two sites are 1.44 Å apart. The sheet bends by 0.4 Å across the cell. The C and the S are 1.84 Å apart."}, {"method": "r²SCAN+rVV10, roughly, in the small cell", "above_the_lowest_eV": 1.32, "net_spin_μB": 0, "structure": "One C lies 0.77 Å along the normal and 0.29 Å sideways from a site of B, with 2 N at 1.40 Å and 1 S at 1.65 Å. One S lies 2.19 Å along the normal and 0.68 Å sideways from a site of B, with 1 C at 1.65 Å. A site of N is empty, and around it B–B is 2.04 Å, against 2.50 Å in the perfect sheet. The two sites are 1.44 Å apart. The sheet bends by 0.3 Å across the cell. The C and the S are 1.65 Å apart."}], "run_times": ["r²SCAN+rVV10 single point in our DFT code (50 atoms): 9 s on 4 vCPUs (AMD EPYC).", "r²SCAN+rVV10 rough relaxations of the search, up to eight in turn, in our DFT code, 17 runs (50 atoms): 29 to 1,753 s each on 4 vCPUs (AMD EPYC 9755).", "relaxations with a learned potential, and not DFT (50 atoms): 3 s on one shared H100.", "r²SCAN+rVV10 single point in our DFT code, 6 runs (162 atoms): 28 to 173 s each on 16 vCPUs (AMD EPYC, AMD EPYC 9755, Intel Xeon 6975P-C).", "r²SCAN+rVV10 relaxation in our DFT code, 7 runs (162 atoms): 142 to 968 s each on 16 vCPUs (AMD EPYC 9755).", "HSE06 single point in our DFT code (162 atoms): 16 s on one H200.", "HSE06 relaxation in our DFT code, 10 runs (162 atoms): 15 to 58 s each on one H100.", "HSE06 search for a lower electronic state in our DFT code, 4 runs (162 atoms): 29 to 46 s each on one H100.", "r²SCAN+rVV10 search for a lower electronic state in our DFT code, 4 runs (162 atoms): 195 to 293 s each on 16 vCPUs (AMD EPYC 9755, Intel Xeon 6975P-C).", "screened hybrid single point in our DFT code (162 atoms): 33 s on one H200.", "screened hybrid single point with a search for a lower electronic state in our DFT code, 4 runs (162 atoms): 38 to 86 s each on one H100.", "rev-vdW-DF2 single point in our DFT code (162 atoms): 27 s on 16 vCPUs (AMD EPYC).", "rev-vdW-DF2 relaxation with a search for a lower electronic state in our DFT code, 4 runs (162 atoms): 155 to 761 s each on 16 vCPUs (AMD EPYC 9755).", "r²SCAN+rVV10 spin–orbit single point in our DFT code (162 atoms): 14 s on one H200.", "r²SCAN+rVV10 spin–orbit single point with a search for a lower electronic state in our DFT code, 4 runs (162 atoms): 12 to 27 s each on one H100."]}